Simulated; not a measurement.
{"formula": "LaZnSbO", "space_group": "P4/nmm", "property": "Seebeck coefficient against doping and temperature", "of": {"carriers": "electrons"}, "method": {"name": "Boltzmann equation at a constant relaxation time, on HSE06's bands with spin–orbit coupling", "program": "The DFT code and BoltzTraP2 26.3.1", "known_error": "In our tests on five undoped semimetals at 300 K, it had the wrong sign in two, and missed the measured coefficients by 8 to 79 μV/K, while it gave another, Fe₂VAl, a false gap of about 1 eV. In later tests with the DFT code on ScAs and WSi₂, whose bands overlap by over 1 eV, it had the right signs, and missed their small coefficients by up to 7 μV/K. In our tests on 16 doped crystals with gaps under 1 eV in r²SCAN, it missed 66 measured coefficients by 20 μV/K in the median, and nine in ten by under 70. Our tests had bands that were fitted to HSE06's levels at fewer k-points. Our checks add no k-points between the lines that a note describes, so a value can occasionally be off by several times what they show, above all where many bands cross near an edge, as in a supercell."}, "notes": ["The undoped values hang on the gap, and the coefficient above all on the assumption that electrons and holes have the same relaxation time. At 300 K they hold only for a perfect crystal, since a real one's defects can outnumber so few carriers.", "Each mass is that of one parabolic band with as many electrons and the same conductivity or Seebeck coefficient. Those are of the electrons alone, and count the undoped crystal's own among them.", "While one sign of carrier conducts, the coefficient depends on how the relaxation time changes with energy, and not on its length. The second set of values has scattering in proportion to the density of states, which in doped crystals missed measurements by more, nearly always falling short, and sometimes had the wrong sign.", "The highest power factor is sought among the dopings of 10¹⁷ to 10²¹ per cm³ that give the coefficient the carriers' own sign, and leave the Fermi level within 0.5 eV of the gap.", "Doping only moves the Fermi level in the static crystal's bands, which is crude at 10²¹ per cm³. Phonon drag and polarons are left out, and whether the crystal can be so doped or so heated isn't calculated.", "The remaining notes are on the crystal's structure and ground state.", "With spin–orbit coupling a gap in r²SCAN is usually too narrow, so it needn't be nearer the real one than the gap without."], "caution": "Some of these results are doubtful; see the notes after them.", "structure": {"origin_choice": 2, "cell": {"a": 4.228, "c": 9.602}, "sites": [["La", "2c", 0.25, 0.25, 0.3796], ["Zn", "2a", 0.75, 0.25, 0], ["Sb", "2c", 0.25, 0.25, 0.8226], ["O", "2b", 0.75, 0.25, 0.5]], "relaxed_in": "r²SCAN", "starting_structure": "a calculated one from the Materials Project"}, "values": {"net_doping_per_cm3": [1e+18, 1e+19, 1e+20, 1e+21], "seebeck_coefficient_microvolt_per_K": {"300 K": [-339, -158, -41, null], "600 K": [-322, -239, -79, null], "900 K": [-128, -238, -110, null]}, "seebeck_coefficient_with_scattering_by_density_of_states_microvolt_per_K": {"300 K": [-287, -112, -31, null], "600 K": [-324, -189, -56, null], "900 K": [-233, -220, -78, null]}, "seebeck_coefficient_by_axis_microvolt_per_K": {"a": {"300 K": [-339, -159, -42, null], "600 K": [-324, -240, -79, null], "900 K": [-130, -240, -111, null]}, "c": {"300 K": [-322, -137, -11, null], "600 K": [-267, -195, -35, null], "900 K": [-48, -176, -65, null]}}, "conductivity_over_relaxation_time_1e18_per_ohm_m_s": {"300 K": [0.14, 1.4, 12, null], "600 K": [0.18, 1.3, 12, null], "900 K": [0.72, 1.4, 11, null]}, "conductivity_over_relaxation_time_by_axis_1e18_per_ohm_m_s": {"a": {"300 K": [0.21, 2.0, 18, null], "600 K": [0.27, 1.9, 17, null], "900 K": [1.0, 2.1, 16, null]}, "c": {"300 K": [0.017, 0.16, 0.59, null], "600 K": [0.018, 0.12, 0.56, null], "900 K": [0.06, 0.11, 0.52, null]}}, "undoped_seebeck_coefficient_microvolt_per_K": {"300 K": -198, "600 K": -130, "900 K": -91}, "undoped_seebeck_coefficient_with_scattering_by_density_of_states_microvolt_per_K": {"300 K": -393, "600 K": -272, "900 K": -224}, "undoped_seebeck_coefficient_by_axis_microvolt_per_K": {"a": {"300 K": -202, "600 K": -133, "900 K": -93}, "c": {"300 K": -115, "600 K": -60, "900 K": -11}}, "undoped_conductivity_over_relaxation_time_1e18_per_ohm_m_s": {"300 K": 0.0011, "600 K": 0.11, "900 K": 0.68}, "undoped_conductivity_over_relaxation_time_by_axis_1e18_per_ohm_m_s": {"a": {"300 K": 0.0015, "600 K": 0.16, "900 K": 0.99}, "c": {"300 K": 0.00014, "600 K": 0.011, "900 K": 0.058}}, "undoped_carriers_of_each_sign_per_cm3": {"300 K": 4700000000000000.0, "600 K": 5.4e+17, "900 K": 3.7e+18}, "fermi_level_above_the_conduction_band_bottom_eV": {"300 K": [-0.03, 0.04, 0.23, null], "600 K": [-0.12, 0.0, 0.22, null], "900 K": [-0.13, -0.05, 0.21, null]}, "conductivity_mass_in_electron_masses": {"300 K": [0.19, 0.2, 0.23, null], "600 K": [0.21, 0.21, 0.24, null], "900 K": [0.22, 0.23, 0.25, null]}, "seebeck_mass_in_electron_masses": {"300 K": [0.3, 0.31, 0.3, null], "600 K": [0.31, 0.31, 0.29, null], "900 K": [0.31, 0.31, 0.29, null]}, "highest_power_factor_over_relaxation_time_1e10_W_per_m_K2_s": {"300 K": 3.7, "600 K": 9.5, "900 K": 15}, "doping_at_that_power_factor_per_cm3": {"300 K": 2e+19, "600 K": 3e+19, "900 K": 5e+19}, "seebeck_coefficient_at_that_power_factor_microvolt_per_K": {"300 K": -118, "600 K": -148, "900 K": -152}, "gap_of_these_bands_eV": 0.36}, "ground_state": {"method": "r²SCAN", "program": "dft", "energy_above_hull_meV_per_atom": 0, "magnetic_order": "none"}, "notes_on_the_results": {"notes": ["HSE06's levels were calculated at every k-point. A rough fit to them, from r²SCAN's bands, served only to choose the first of those k-points.", "The bands have a gap of 0.36 eV, against next to no gap or overlap in r²SCAN with spin–orbit coupling. HSE06 was made self-consistent on a thin k-mesh, which can widen a narrow gap by about 0.05 eV. HSE06 places f bands only roughly, so these results would be unreliable if the narrow f bands of La lay near a band edge, which this calculation doesn't tell.", "Within 0.3 eV of their bottom, the conduction bands have minima at Γ (one valley).", "The sums count the calculated bands' states within 1.2 eV of the band edges, with BoltzTraP2's limit on the Fermi function's argument (fd._FD_XMAX) set to 60. For the second set, our script finds the mean squared velocity at each energy in bins of 0.005 meV, on up to eight randomly shifted k-meshes.", "BoltzTraP2 interpolated the bands from 618 k-points that symmetry leaves distinct, and misses further points near the edges by about 1 meV. The crystal's lattice planes lie up to 9.6 Å apart, so each k-point near a band edge was put on a line of 16 across the zone, at right angles to those planes. As a check, the sums were repeated with lines of half as many, and with a Fourier series that is smoother from one line to the next, each time with other random shifts. That changes the given tables of Seebeck coefficients and conductivities by 1% or less, with a coefficient's size taken as at least 86 μV/K and at most 500.", "The undoped crystal's own electrons and holes change the coefficient by 10 μV/K or more up to 10¹⁸ per cm³ at 600 K and up to 10¹⁹ at 900 K, and the second set's often at heavier doping and lower temperature too. Those values hang on the gap, and on giving electrons and holes the same relaxation time.", "A null Seebeck coefficient at one doping is where the Fermi level would lie over 0.5 eV beyond the gap, which wasn't calculated.", "The values without an axis are for grains of all orientations side by side. It can conduct under 5% as well along c as it does at best, so the coefficient there is of little use, and a few carriers of the other sign can set it.", "The remaining notes are on the crystal's structure and ground state.", "In r²SCAN, a gap as narrow as this crystal's is often half the real one, or less."]}, "run_times": {"this_property": ["r²SCAN+SOC single point with band energies, 4 runs (8 atoms, 100 k-points): from 12 s (bands at 38 k-points) to 20 s (bands at 108 k-points) on 16 vCPUs (AMD EPYC), summing to 67 s.", "r²SCAN+SOC single point with band energies, 2 runs (8 atoms, 100 k-points): 20 s (bands at 6 k-points) and 22 s (bands at 10 k-points) on 4 vCPUs (AMD EPYC).", "Gaussian-process model of a hybrid's correction to the bands, 3 runs: 1 s each on 4 vCPUs, summing to 3 s.", "HSE06+SOC single point with band energies, 7 runs (8 atoms, 32 k-points, light settings): from 84 s (bands at 18 k-points) to 22 min (bands at 133 k-points) on 16 vCPUs, summing to 55 min.", "BoltzTraP2, band interpolation and Boltzmann transport, 3 runs (8 atoms, 6 bands): from 18 s to 30 s (both of those: 618 irreducible k-points) on 4 vCPUs (AMD EPYC), summing to 70 s.", "BoltzTraP2, band interpolation and search for valleys (8 atoms, 6 bands, 241 irreducible k-points): 10 s on 4 vCPUs (AMD EPYC).", "Together these used 15 vCPU-hours."]}}